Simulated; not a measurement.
{"formula": "Hf6C5O", "space_group": "C2/m", "property": "surface energy and work function", "of": {"face": "(0 0 1)", "termination": "half a plane of C2O, with 3 Hf at 1.36 Å beneath it as cut"}, "method": {"name": "r²SCAN on a slab", "program": "dft", "known_error": "In our r²SCAN tests, work functions were 0.2 eV too low on average and up to 0.7 (37 faces of 16 crystals), and five elements' mean surface energies within 21% of measurement; compounds' are untested."}, "notes": ["The surface stress is rough: in our test on one face of a metal, it went from 0.8 to 1.9 N/m with the mesh and the thickness.", "The cut leaves half of one plane on each side, and a face that ends in a whole plane can have very different values.", "The cut breaks 21.6 Hf–C (2.30 to 2.32 Å) and 10.8 Hf–O (2.36 to 2.38 Å) bonds per nm², for the two new faces together.", "The slab is bare and stoichiometric. A learned potential (PET-OMat) chose its cut and starting positions, from which r²SCAN relaxed it. A reconstruction may have been missed, and no other thickness was tried.", "The values leave out spin–orbit coupling."], "structure": {"cell": {"a": 5.67, "b": 9.816, "c": 5.668, "beta": 109.55}, "sites": [["Hf", "4i", 0.2434, 0, 0.7581], ["Hf", "8j", 0.2446, 0.1711, 0.2469], ["C", "2a", 0, 0, 0], ["C", "4g", 0, 0.3332, 0], ["C", "4h", 0, 0.1671, 0.5], ["O", "2d", 0, 0.5, 0.5]], "relaxed_in": "r²SCAN", "starting_structure": "a calculated one from the Alexandria database", "slab": {"atoms": 48, "thickness_A": 10.7, "surface_cell": {"a": 5.67, "b": 9.82, "gamma": 90.0}}}, "values": {"surface_energy_J_per_m2": 3.12, "work_function_eV": 5.17, "tensile_surface_stress_averaged_over_directions_N_per_m": -1.1, "outer_atoms_move_out_from_slab_middle_A": {"O": -0.35, "C": -0.28}}, "ground_state": {"method": "r²SCAN", "program": "dft", "energy_above_hull_meV_per_atom": 0, "magnetic_order": "none"}, "run_times": {"this_property": ["The learned potential PET-OMat, first guess at the structure, which DFT may not use (12 atoms): 15 s on 4 vCPUs (AMD EPYC).", "The learned potential PET-OMat, screening and relaxations of candidate slabs, 3 runs (at most 112 atoms): from 23 s (1 face) to 5.8 min (17 faces) on 16 vCPUs, summing to 7.4 min.", "r²SCAN relaxation in a fixed cell (60 atoms, 20 k-points, cell with vacuum, 6 steps): 7 s on one H100 GPU.", "r²SCAN relaxation in a fixed cell, 2 runs (cell with vacuum): 1.7 min (48 atoms, 28 k-points, 5 steps) and 2.4 min (60 atoms, 24 k-points, 6 steps) on 16 vCPUs (Intel Xeon).", "r²SCAN single point, 5 runs: from 67 s (12 atoms, 1,512 k-points) to 3.4 min (24 atoms, 780 k-points) on 16 vCPUs, summing to 12 min.", "r²SCAN single point (12 atoms, 1,392 k-points): 3.4 min on 4 vCPUs (Intel Xeon 6975P-C).", "Together these used 6.5 vCPU-hours and 7 s of an H100.", "These runs were for 3 cuts of its faces together."]}}